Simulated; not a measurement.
{"formula": "InGa2N3", "space_group": "Cc", "property": "Seebeck coefficient against doping and temperature", "of": {"carriers": "holes"}, "method": {"name": "Boltzmann equation at a constant relaxation time, on r²SCAN's bands with spin–orbit coupling", "program": "The DFT code and BoltzTraP2 26.3.1", "known_error": "In our only tests with gaps over 1 eV in r²SCAN, on three oxides and TiCoSb, whose gaps reach 2.2 eV, it fell short of all 14 measured coefficients, typically by a third."}, "notes": ["BoltzTraP2 interpolated the bands from 504 k-points that symmetry leaves distinct, and misses further points near the edges by about 2 meV.", "Each mass is that of one parabolic band with as many holes and the same conductivity or Seebeck coefficient.", "The values without an axis are for grains of all orientations side by side. In so low a symmetry the axes are the conductivity's principal ones, which are found anew at each doping and temperature.", "While one sign of carrier conducts, the coefficient depends on how the relaxation time changes with energy, and not on its length. The second set of values has scattering in proportion to the density of states, which in doped crystals missed measurements by more, nearly always falling short, and sometimes had the wrong sign.", "Doping only moves the Fermi level in the static crystal's bands, which is crude at 10²¹ per cm³. Phonon drag and polarons are left out, and whether the crystal can be so doped or so heated isn't calculated.", "The remaining notes are on the crystal's structure and ground state.", "The gap in r²SCAN is typically 20 to 30% too narrow, by our tests."], "caution": "Some of these results are doubtful; see the notes after them.", "structure": {"cell": {"a": 5.701, "b": 9.916, "c": 5.679, "beta": 109.04}, "sites": [["In", "4a", 0, 0.0869, 0], ["Ga", "4a", 0.0009, 0.4173, 0.9982], ["Ga", "4a", 0.4985, 0.2455, 0.9978], ["N", "4a", 0.359, 0.4033, 0.1035], ["N", "4a", 0.3635, 0.2354, 0.6303], ["N", "4a", 0.3991, 0.0815, 0.1325]], "relaxed_in": "r²SCAN", "starting_structure": "a calculated one from the Alexandria database"}, "values": {"net_doping_per_cm3": [1e+18, 1e+19, 1e+20, 1e+21], "seebeck_coefficient_microvolt_per_K": {"300 K": [621, 424, 237, 86], "600 K": [721, 523, 327, 147], "900 K": [758, 574, 377, 187]}, "seebeck_coefficient_with_scattering_by_density_of_states_microvolt_per_K": {"300 K": [529, 334, 167, 57], "600 K": [655, 457, 266, 106], "900 K": [-26, 504, 322, 143]}, "seebeck_coefficient_by_axis_microvolt_per_K": {"best conducting": {"300 K": [595, 399, 217, 80], "600 K": [706, 508, 314, 141], "900 K": [750, 564, 367, 181]}, "second": {"300 K": [641, 443, 250, 88], "600 K": [730, 532, 335, 151], "900 K": [764, 580, 383, 192]}, "third": {"300 K": [655, 457, 262, 91], "600 K": [736, 538, 340, 151], "900 K": [762, 582, 384, 190]}}, "conductivity_over_relaxation_time_1e18_per_ohm_m_s": {"300 K": [0.027, 0.27, 2.7, 26], "600 K": [0.026, 0.26, 2.6, 25], "900 K": [0.025, 0.25, 2.5, 24]}, "conductivity_over_relaxation_time_by_axis_1e18_per_ohm_m_s": {"best conducting": {"300 K": [0.04, 0.4, 3.7, 30], "600 K": [0.033, 0.33, 3.2, 29], "900 K": [0.03, 0.3, 2.9, 28]}, "second": {"300 K": [0.023, 0.23, 2.4, 26], "600 K": [0.025, 0.25, 2.5, 25], "900 K": [0.025, 0.25, 2.5, 24]}, "third": {"300 K": [0.018, 0.18, 1.9, 22], "600 K": [0.021, 0.21, 2.1, 22], "900 K": [0.021, 0.21, 2.1, 21]}}, "undoped_seebeck_coefficient_microvolt_per_K": {"900 K": -455}, "undoped_seebeck_coefficient_with_scattering_by_density_of_states_microvolt_per_K": {"900 K": -597}, "undoped_seebeck_coefficient_by_axis_microvolt_per_K": {"best conducting": {"900 K": -438}, "second": {"900 K": -445}, "third": {"900 K": -483}}, "undoped_conductivity_over_relaxation_time_1e18_per_ohm_m_s": {"900 K": 0.0071}, "undoped_conductivity_over_relaxation_time_by_axis_1e18_per_ohm_m_s": {"best conducting": {"900 K": 0.0073}, "second": {"900 K": 0.0071}, "third": {"900 K": 0.007}}, "undoped_carriers_of_each_sign_per_cm3": {"900 K": 3.4e+16}, "fermi_level_below_the_valence_band_top_eV": {"300 K": [-0.11, -0.05, 0.02, 0.13], "600 K": [-0.29, -0.17, -0.05, 0.11], "900 K": [-0.49, -0.31, -0.13, 0.08]}, "conductivity_mass_in_electron_masses": {"300 K": [1.0, 1.0, 1.1, 1.1], "600 K": [1.1, 1.1, 1.1, 1.1], "900 K": [1.1, 1.1, 1.1, 1.2]}, "seebeck_mass_in_electron_masses": {"300 K": [2.7, 2.7, 2.8, 3.0], "600 K": [2.9, 2.9, 2.9, 3.0], "900 K": [2.9, 2.9, 2.9, 2.9]}, "highest_power_factor_over_relaxation_time_1e10_W_per_m_K2_s": {"300 K": 21, "600 K": 55, "900 K": 86}, "doping_at_that_power_factor_per_cm3": {"300 K": 5e+20, "600 K": 1e+21, "900 K": 1e+21}, "seebeck_coefficient_at_that_power_factor_microvolt_per_K": {"300 K": 125, "600 K": 147, "900 K": 187}, "gap_of_these_bands_eV": 1.16}, "ground_state": {"method": "r²SCAN", "program": "dft", "energy_above_hull_meV_per_atom": 37, "magnetic_order": "none"}, "notes_on_the_results": {"notes": ["The undoped crystal's own electrons and holes change the coefficient by 10 μV/K or more up to 10¹⁸ per cm³ at 900 K, and the second set's often at heavier doping and lower temperature too. Those values hang on the gap, and on giving electrons and holes the same relaxation time. r²SCAN usually makes a gap too narrow. HSE06 gives these bands a gap of 1.92 eV.", "The bands have a gap of 1.16 eV, against a gap of 1.16 eV without spin–orbit coupling.", "Within 0.3 eV of their top, the valence bands have maxima at Γ (one valley), at Γ (one valley, 0.02 eV lower) and at Γ (one valley, 0.04 eV lower).", "The undoped values hang on the gap, and the coefficient above all on the assumption that electrons and holes have the same relaxation time. At 900 K they hold only for a perfect crystal, since a real one's defects can outnumber so few carriers. At 300 and 600 K the gap is too wide for the sums to give them.", "The highest power factor is sought among the dopings of 10¹⁷ to 10²¹ per cm³ that give the coefficient the carriers' own sign, and leave the Fermi level within 0.5 eV of the gap. At 600 and 900 K it is still rising at one of those limits.", "The remaining notes are on the crystal's structure and ground state.", "Another structure of this formula, one from the Materials Project in space group Cmc2_1, lies 25 meV per atom below the crystal."]}, "run_times": {"this_property": ["r²SCAN+SOC single point with band energies, 3 runs (12 atoms, 4×4×4 k-mesh): from 23 s (bands at 88 k-points) to 41 s (bands at 249 k-points) on 16 vCPUs, summing to 93 s.", "BoltzTraP2, band interpolation and Boltzmann transport (12 atoms, 12 bands, 504 irreducible k-points): 10 s on 4 vCPUs (Intel Xeon).", "BoltzTraP2, band interpolation and search for valleys (12 atoms, 12 bands, 504 irreducible k-points): 7 s on 4 vCPUs (Intel Xeon).", "Together these used 26 vCPU-minutes."]}}